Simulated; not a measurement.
{"material": "TaC on O-terminated diamond(001)", "family": "contacts to diamond", "design": {"semiconductor": "diamond", "face": "(001)", "contact": "TaC", "termination": "O"}, "name": "TaC on O-terminated diamond(001)", "semiconductor": "diamond", "semiconductor_face": "(001)", "contact": "TaC", "contact_structure": "rock salt", "contact_space_group": "Fm-3m", "spin": "none, so any magnetic order is left out", "terminating_element": "O", "segregated_element": null, "method": "Periodic cells of alternating semiconductor and contact, each with two interfaces and its own orientation of the contact, which takes the strain. The learned potential PET-MAD chose each cell's endings and arrangement. Our DFT code then relaxed all but the semiconductor's middle in r²SCAN (PAW, 480 eV). A barrier joins r²SCAN's Fermi level to the bulk's HSE06 band edges through the electrostatic potential in that middle, with spin–orbit coupling in the valence edge. It and the interface energy are means of the cell's two interfaces. The interface energy is against the bulk semiconductor and the strained contact, whose strain energy is the learned potential's, at the chemical potentials given, which are in the middle of any range that is left free, and against the pure element for any added atoms. That with no reservoir has each cell at the potentials that favour it least, of those that the two crystals allow. A relaxation has settled once its forces are under 0.12 eV/Å and the next step promises under 0.03 eV, or once they are under 0.35 eV/Å and two steps have gained under 0.03 eV.", "check_against_measurements": {"summary": "This method failed its comparison with measurements on such contacts. Against published hole barriers of 38 contacts on bare or terminated diamond, it was 0.62 eV off (root mean square), and 0.31 eV too high on average. The difference between two contacts or terminations was 0.66 eV off, which ties with the 0.67 eV of predicting none. Compounds and interface energies are unchecked. That comparison came before terminated faces were made to keep their order, and a rerun of most of those cases was no better. The calculated gap is 5.30 eV, against a measured 5.47 (as quoted by Baumann and Nemanich, Journal of Applied Physics 83, 2072, 1998). So these values are this method's, and aren't known to be a real contact's.", "properties": {}}, "notes": ["with one cell, the barrier is that of the arrangement found, and another search could give a different one", "the interface energy includes the added atoms' binding, against their own gas or crystal, so it can be negative", "every interface is clean and at 0 K; the search lets the outer 3 to 4 Å of each crystal mix, which for a reactive metal can take up most or all of the contact, as that may be only 11 Å thick", "the search is short and can miss the lowest arrangement, and the barriers have no image lowering or band bending", "the k-mesh is shifted to leave out the zone's centre, so states at a band's very edge aren't sampled; a negative barrier means that the Fermi level lies in the band, and its size is rough", "VASP supplied the band edges' small steps from the k-mesh to the true extrema, and the spin–orbit shift", "each face has one terminating atom for each of its outer atoms, and the search favoured arrangements that keep that layer on it under the contact"], "electron_barrier_eV": 3.06, "hole_barrier_eV": 2.24, "hse06_band_gap_eV": 5.3, "interface_energy_J_per_m2": -0.94, "interface_energy_with_no_reservoir_J_per_m2": -0.94, "values_are": "means over the cells", "cells_without_a_result": 0, "barrier_standard_error_eV": 0.52, "barrier_standard_error_is": "from the 0.52 eV by which such a contact's cells usually scatter", "chemical_potentials_against_the_elements_eV": {"C": 0.0, "Ta": -1.49}, "cells": [{"contact_face": "(100)", "contact_strains_percent": [0.9, 0.9], "area_angstrom2": 50.7, "formula": "C166O16Ta30", "electron_barrier_eV": 3.06, "hole_barrier_eV": 2.24, "interface_energy_J_per_m2": -0.94, "rough_electron_barriers_at_the_semiconductors_upper_and_lower_faces_from_the_field_in_its_middle_eV": [2.63, 3.49], "k_mesh": [4, 4, 1], "largest_force_eV_per_angstrom": 0.206, "relaxation_settled": true, "thickest_mixed_layer_angstrom": 0.0, "contact_atoms": 60, "contact_atoms_over_3.6_angstrom_from_the_semiconductors": 50, "structure_from_the_learned_potential": {"lattice_angstrom": [[5.035, 5.035, 0.0], [-5.035, 5.035, 0.0], [-4.001, -0.162, 32.195]], "species": ["C", "C", "C", "C", "C", "Ta", "Ta", "Ta", "Ta", "Ta", "Ta", "C", "C", "C", "Ta", "C", "C", "Ta", "Ta", "Ta", "O", "O", "O", "O", "O", "O", "O", "O", "C", "C", "C", "C", "C", "C", "C", "C", "C", "C", "C", "C", "C", "C", "C", "C", "C", "C", "C", "C", "C", "C", "C", "C", "C", "C", "C", "C", "C", "C", "C", "C", "C", "C", "C", "C", "C", "C", "C", "C", "C", "C", "C", "C", "C", "C", "C", "C", "C", "C", "C", "C", "C", "C", "C", "C", "C", "C", "C", "C", "C", "C", "C", "C", "C", "C", "C", "C", "C", "C", "C", "C", "C", "C", "C", "C", "C", "C", "C", "C", "C", "C", "C", "C", "C", "C", "C", "C", "C", "C", "C", "C", "C", "C", "C", "C", "C", "C", "C", "C", "C", "C", "C", "C", "C", "C", "C", "C", "C", "C", "C", "C", "C", "C", "C", "C", "C", "C", "C", "C", "C", "C", "C", "C", "C", "C", "C", "C", "C", "C", "C", "C", "C", "C", "C", "C", "O", "O", "O", "O", "O", "O", "O", "O", "Ta", "Ta", "C", "C", "C", "C", "C", "Ta", "Ta", "Ta", "Ta", "Ta", "Ta", "Ta", "Ta", "C", "C", "C", "C", "C", "C", "C", "C", "C", "C", "Ta", "Ta", "Ta", "Ta", "Ta", "C", "C", "C", "C", "C", "Ta", "Ta", "Ta", "Ta", "Ta"], "cartesian_positions_angstrom": [[-2.539, 6.946, -12.658], [-3.548, 3.922, -12.613], [-0.538, 2.895, -12.615], [3.498, 4.925, -12.584], [0.472, 5.937, -12.588], [-1.556, 4.862, -12.712], [0.422, 0.843, -12.694], [1.496, 3.983, -12.688], [-0.454, 7.992, -12.643], [2.472, 6.938, -12.621], [-2.548, 6.996, -10.612], [-1.562, 4.898, -10.559], [0.507, 0.942, -10.525], [1.521, 3.894, -10.505], [-0.644, 2.84, -10.4], [2.457, 6.964, -10.415], [-0.521, 7.945, -10.395], [0.433, 5.849, -10.298], [3.53, 4.891, -9.981], [-3.531, 4.137, -9.879], [0.167, 5.293, -8.436], [0.107, 9.829, -8.422], [-2.505, 4.955, -8.334], [-0.721, 2.592, -8.279], [2.732, 5.046, -8.269], [1.489, 2.532, -7.927], [1.43, 7.575, -7.932], [-1.249, 7.557, -7.774], [0.15, 2.545, -7.256], [0.492, 5.089, -7.141], [-4.613, 4.983, -7.09], [-2.947, 5.006, -7.066], [2.172, 5.044, -7.045], [-2.512, 7.552, -7.022], [2.297, 7.556, -6.991], [-0.164, 7.556, -6.969], [0.076, 3.793, -6.315], [0.057, 1.259, -6.317], [2.496, 6.299, -6.228], [-2.547, 3.769, -6.23], [0.055, 6.29, -6.218], [-2.551, 6.272, -6.21], [0.035, 8.817, -6.197], [2.498, 3.788, -6.184], [-1.239, 1.258, -5.413], [-1.235, 3.789, -5.413], [-1.264, 6.253, -5.351], [3.774, 3.81, -5.336], [1.256, 1.278, -5.315], [1.256, 3.76, -5.316], [1.26, 6.317, -5.283], [1.255, 8.776, -5.277], [-1.244, 2.519, -4.492], [-1.251, 5.025, -4.469], [3.784, 5.05, -4.464], [-1.259, 7.552, -4.457], [1.248, 2.516, -4.43], [1.259, 5.028, -4.433], [-3.783, 5.034, -4.432], [1.26, 7.551, -4.406], [0.0, 0.0, -3.561], [0.0, 2.518, -3.561], [-2.518, 2.518, -3.561], [-2.518, 5.036, -3.561], [2.518, 2.518, -3.561], [2.518, 5.036, -3.561], [0.0, 5.036, -3.561], [0.0, 7.553, -3.561], [0.0, 1.259, -2.67], [0.0, 3.777, -2.67], [-2.518, 3.777, -2.67], [-2.518, 6.294, -2.67], [2.518, 3.777, -2.67], [2.518, 6.294, -2.67], [0.0, 6.294, -2.67], [0.0, 8.812, -2.67], [-3.777, 3.777, -1.78], [1.259, 1.259, -1.78], [-1.259, 1.259, -1.78], [-1.259, 3.777, -1.78], [-1.259, 6.294, -1.78], [3.777, 3.777, -1.78], [1.259, 3.777, -1.78], [1.259, 6.294, -1.78], [-3.777, 5.036, -0.89], [1.259, 2.518, -0.89], [-1.259, 2.518, -0.89], [-1.259, 5.036, -0.89], [-1.259, 7.553, -0.89], [3.777, 5.036, -0.89], [1.259, 5.036, -0.89], [1.259, 7.553, -0.89], [-2.518, 2.518, 0.0], [-2.518, 5.036, 0.0], [0.0, 0.0, 0.0], [0.0, 2.518, 0.0], [0.0, 5.036, 0.0], [0.0, 7.553, 0.0], [2.518, 2.518, 0.0], [2.518, 5.036, 0.0], [-2.518, 3.777, 0.89], [-2.518, 6.294, 0.89], [0.0, 1.259, 0.89], [0.0, 3.777, 0.89], [0.0, 6.294, 0.89], [0.0, 8.812, 0.89], [2.518, 3.777, 0.89], [2.518, 6.294, 0.89], [-1.259, 1.259, 1.78], [-1.259, 3.777, 1.78], [-3.777, 3.777, 1.78], [1.259, 1.259, 1.78], [1.259, 3.777, 1.78], [1.259, 6.294, 1.78], [-1.259, 6.294, 1.78], [3.777, 3.777, 1.78], [-1.259, 2.518, 2.67], [-1.259, 5.036, 2.67], [-3.777, 5.036, 2.67], [1.259, 2.518, 2.67], [1.259, 5.036, 2.67], [1.259, 7.553, 2.67], [-1.259, 7.553, 2.67], [3.777, 5.036, 2.67], [0.0, 0.0, 3.561], [0.0, 2.518, 3.561], [-2.518, 2.518, 3.561], [-2.518, 5.036, 3.561], [2.518, 2.518, 3.561], [2.518, 5.036, 3.561], [0.0, 5.036, 3.561], [0.0, 7.553, 3.561], [2.511, 6.302, 4.434], [-2.518, 6.288, 4.434], [-0.002, 1.262, 4.449], [-0.001, 6.293, 4.439], [2.522, 3.778, 4.458], [0.004, 8.819, 4.459], [0.002, 3.769, 4.455], [-2.512, 3.771, 4.472], [3.755, 6.305, 5.316], [-3.758, 6.293, 5.322], [1.255, 6.295, 5.317], [-1.26, 6.294, 5.313], [3.79, 3.802, 5.34], [1.247, 3.753, 5.343], [-3.783, 3.795, 5.369], [-1.239, 3.759, 5.363], [-1.261, 7.567, 6.2], [1.264, 5.028, 6.199], [1.267, 7.559, 6.23], [3.779, 5.088, 6.231], [1.261, 2.467, 6.236], [-1.258, 5.031, 6.231], [-3.78, 5.078, 6.277], [-1.25, 2.481, 6.269], [-0.011, 7.57, 7.033], [0.02, 5.037, 7.037], [2.512, 5.029, 7.057], [2.528, 2.522, 7.06], [-2.501, 5.064, 7.112], [2.511, 7.534, 7.111], [-0.028, 0.418, 7.148], [0.029, 2.098, 7.147], [2.511, 3.776, 7.849], [-2.461, 6.304, 7.918], [2.481, 6.283, 7.915], [-2.508, 3.78, 7.956], [-0.023, 7.538, 8.236], [0.046, 5.064, 8.234], [4.88, 4.998, 8.437], [0.15, 2.546, 8.441], [4.602, 4.782, 10.331], [0.435, 2.748, 10.335], [2.517, 3.757, 10.57], [-1.535, 1.736, 10.62], [-3.499, 5.783, 10.625], [0.516, 7.804, 10.676], [-0.517, 4.747, 10.679], [-1.509, 6.8, 10.756], [-2.517, 3.763, 10.767], [1.509, 5.761, 10.752], [2.518, 3.76, 12.857], [-3.603, 5.816, 12.876], [-1.435, 1.695, 12.873], [0.468, 7.872, 12.901], [-0.47, 4.676, 12.907], [4.524, 4.769, 12.775], [0.51, 2.745, 12.789], [-2.518, 3.755, 12.831], [1.507, 5.786, 12.816], [-1.51, 6.765, 12.822], [-1.513, 1.747, 15.088], [2.516, 3.755, 15.065], [-3.532, 5.771, 15.094], [0.503, 7.781, 15.104], [-0.509, 4.768, 15.099], [-1.518, 6.794, 15.046], [-2.524, 3.759, 15.044], [1.52, 5.755, 15.038], [0.501, 2.747, 15.106], [4.527, 4.771, 15.078], [1.511, 5.769, 17.281], [0.5, 2.749, 17.327], [4.524, 4.76, 17.277], [-1.515, 6.771, 17.308], [-2.523, 3.754, 17.285], [-3.515, 5.768, 17.325], [0.49, 7.776, 17.329], [-0.507, 4.77, 17.29], [-1.506, 1.753, 17.328], [2.504, 3.74, 17.258]]}, "structure_relaxed_in_r2scan": {"lattice_angstrom": [[5.035, 5.035, 0.0], [-5.035, 5.035, 0.0], [-3.956, -0.173, 32.157]], "species": ["C", "C", "C", "C", "C", "Ta", "Ta", "Ta", "Ta", "Ta", "Ta", "C", "C", "C", "Ta", "C", "C", "Ta", "Ta", "Ta", "O", "O", "O", "O", "O", "O", "O", "O", "C", "C", "C", "C", "C", "C", "C", "C", "C", "C", "C", "C", "C", "C", "C", "C", "C", "C", "C", "C", "C", "C", "C", "C", "C", "C", "C", "C", "C", "C", "C", "C", "C", "C", "C", "C", "C", "C", "C", "C", "C", "C", "C", "C", "C", "C", "C", "C", "C", "C", "C", "C", "C", "C", "C", "C", "C", "C", "C", "C", "C", "C", "C", "C", "C", "C", "C", "C", "C", "C", "C", "C", "C", "C", "C", "C", "C", "C", "C", "C", "C", "C", "C", "C", "C", "C", "C", "C", "C", "C", "C", "C", "C", "C", "C", "C", "C", "C", "C", "C", "C", "C", "C", "C", "C", "C", "C", "C", "C", "C", "C", "C", "C", "C", "C", "C", "C", "C", "C", "C", "C", "C", "C", "C", "C", "C", "C", "C", "C", "C", "C", "C", "C", "C", "C", "C", "O", "O", "O", "O", "O", "O", "O", "O", "Ta", "Ta", "C", "C", "C", "C", "C", "Ta", "Ta", "Ta", "Ta", "Ta", "Ta", "Ta", "Ta", "C", "C", "C", "C", "C", "C", "C", "C", "C", "C", "Ta", "Ta", "Ta", "Ta", "Ta", "C", "C", "C", "C", "C", "Ta", "Ta", "Ta", "Ta", "Ta"], "cartesian_positions_angstrom": [[-2.586, 6.979, -12.631], [-3.598, 3.946, -12.613], [-0.576, 2.938, -12.61], [3.455, 4.957, -12.569], [0.439, 5.961, -12.577], [-1.608, 4.909, -12.684], [0.368, 0.902, -12.671], [1.452, 3.996, -12.651], [-0.497, 7.999, -12.645], [2.446, 6.97, -12.614], [-2.599, 6.988, -10.558], [-1.609, 4.937, -10.552], [0.469, 0.948, -10.525], [1.467, 3.929, -10.495], [-0.622, 2.904, -10.421], [2.427, 6.989, -10.408], [-0.576, 7.988, -10.424], [0.418, 5.9, -10.309], [3.454, 4.936, -10.018], [-3.589, 4.12, -9.86], [0.113, 5.286, -8.419], [0.087, 9.848, -8.411], [-2.541, 4.913, -8.334], [-0.697, 2.582, -8.29], [2.691, 5.051, -8.28], [1.511, 2.507, -7.935], [1.188, 7.587, -7.856], [-1.234, 7.546, -7.797], [0.157, 2.536, -7.265], [0.465, 5.093, -7.139], [-4.617, 4.992, -7.091], [-2.96, 5.002, -7.062], [2.146, 5.045, -7.062], [-2.466, 7.548, -7.036], [2.283, 7.556, -7.011], [-0.05, 7.56, -7.022], [0.073, 3.79, -6.327], [0.052, 1.259, -6.325], [2.474, 6.305, -6.237], [-2.574, 3.764, -6.229], [0.05, 6.293, -6.209], [-2.543, 6.271, -6.217], [0.03, 8.819, -6.192], [2.499, 3.791, -6.201], [-1.245, 1.263, -5.418], [-1.245, 3.78, -5.422], [-1.255, 6.249, -5.363], [3.777, 3.815, -5.349], [1.25, 1.283, -5.321], [1.256, 3.758, -5.317], [1.253, 6.315, -5.276], [1.245, 8.786, -5.266], [-1.246, 2.519, -4.498], [-1.252, 5.019, -4.474], [3.781, 5.052, -4.469], [-1.258, 7.552, -4.466], [1.252, 2.519, -4.433], [1.256, 5.033, -4.433], [-3.782, 5.041, -4.434], [1.26, 7.55, -4.406], [0.0, 0.0, -3.561], [0.0, 2.518, -3.561], [-2.518, 2.518, -3.561], [-2.518, 5.036, -3.561], [2.518, 2.518, -3.561], [2.518, 5.036, -3.561], [0.0, 5.036, -3.561], [0.0, 7.553, -3.561], [0.0, 1.259, -2.67], [0.0, 3.777, -2.67], [-2.518, 3.777, -2.67], [-2.518, 6.294, -2.67], [2.518, 3.777, -2.67], [2.518, 6.294, -2.67], [0.0, 6.294, -2.67], [0.0, 8.812, -2.67], [-3.777, 3.777, -1.78], [1.259, 1.259, -1.78], [-1.259, 1.259, -1.78], [-1.259, 3.777, -1.78], [-1.259, 6.294, -1.78], [3.777, 3.777, -1.78], [1.259, 3.777, -1.78], [1.259, 6.294, -1.78], [-3.777, 5.036, -0.89], [1.259, 2.518, -0.89], [-1.259, 2.518, -0.89], [-1.259, 5.036, -0.89], [-1.259, 7.553, -0.89], [3.777, 5.036, -0.89], [1.259, 5.036, -0.89], [1.259, 7.553, -0.89], [-2.518, 2.518, 0.0], [-2.518, 5.036, 0.0], [0.0, 0.0, 0.0], [0.0, 2.518, 0.0], [0.0, 5.036, 0.0], [0.0, 7.553, 0.0], [2.518, 2.518, 0.0], [2.518, 5.036, 0.0], [-2.518, 3.777, 0.89], [-2.518, 6.294, 0.89], [0.0, 1.259, 0.89], [0.0, 3.777, 0.89], [0.0, 6.294, 0.89], [0.0, 8.812, 0.89], [2.518, 3.777, 0.89], [2.518, 6.294, 0.89], [-1.259, 1.259, 1.78], [-1.259, 3.777, 1.78], [-3.777, 3.777, 1.78], [1.259, 1.259, 1.78], [1.259, 3.777, 1.78], [1.259, 6.294, 1.78], [-1.259, 6.294, 1.78], [3.777, 3.777, 1.78], [-1.259, 2.518, 2.67], [-1.259, 5.036, 2.67], [-3.777, 5.036, 2.67], [1.259, 2.518, 2.67], [1.259, 5.036, 2.67], [1.259, 7.553, 2.67], [-1.259, 7.553, 2.67], [3.777, 5.036, 2.67], [0.0, 0.0, 3.561], [0.0, 2.518, 3.561], [-2.518, 2.518, 3.561], [-2.518, 5.036, 3.561], [2.518, 2.518, 3.561], [2.518, 5.036, 3.561], [0.0, 5.036, 3.561], [0.0, 7.553, 3.561], [2.51, 6.299, 4.437], [-2.516, 6.289, 4.437], [-0.002, 1.258, 4.448], [-0.001, 6.294, 4.442], [2.518, 3.777, 4.456], [0.004, 8.82, 4.458], [-0.003, 3.769, 4.459], [-2.517, 3.777, 4.467], [3.752, 6.301, 5.322], [-3.757, 6.284, 5.323], [1.258, 6.298, 5.321], [-1.262, 6.292, 5.32], [3.789, 3.798, 5.345], [1.247, 3.754, 5.344], [-3.784, 3.796, 5.367], [-1.251, 3.757, 5.368], [-1.265, 7.557, 6.202], [1.262, 5.03, 6.202], [1.26, 7.559, 6.234], [3.778, 5.084, 6.239], [1.254, 2.467, 6.238], [-1.257, 5.03, 6.234], [-3.783, 5.071, 6.279], [-1.254, 2.48, 6.277], [-0.019, 7.546, 7.048], [0.019, 5.04, 7.052], [2.51, 5.024, 7.056], [2.522, 2.528, 7.055], [-2.507, 5.059, 7.108], [2.508, 7.53, 7.11], [-0.03, 0.397, 7.173], [0.027, 2.122, 7.171], [2.518, 3.776, 7.84], [-2.472, 6.31, 7.912], [2.472, 6.278, 7.912], [-2.519, 3.776, 7.956], [-0.045, 7.532, 8.248], [0.042, 5.07, 8.254], [4.897, 4.993, 8.431], [0.138, 2.565, 8.43], [4.586, 4.809, 10.426], [0.458, 2.746, 10.411], [2.514, 3.775, 10.567], [-1.524, 1.752, 10.607], [-3.512, 5.799, 10.605], [0.532, 7.818, 10.648], [-0.524, 4.761, 10.661], [-1.516, 6.816, 10.7], [-2.518, 3.77, 10.709], [1.514, 5.768, 10.695], [2.522, 3.77, 12.809], [-3.54, 5.819, 12.806], [-1.488, 1.73, 12.806], [0.47, 7.848, 12.82], [-0.475, 4.745, 12.832], [4.536, 4.791, 12.76], [0.502, 2.761, 12.766], [-2.517, 3.773, 12.805], [1.516, 5.798, 12.791], [-1.512, 6.787, 12.796], [-1.511, 1.763, 15.064], [2.517, 3.773, 15.045], [-3.523, 5.792, 15.064], [0.513, 7.802, 15.062], [-0.508, 4.782, 15.063], [-1.51, 6.808, 14.989], [-2.518, 3.777, 15.004], [1.505, 5.784, 15.009], [0.52, 2.755, 15.075], [4.522, 4.786, 15.051], [1.52, 5.79, 17.254], [0.502, 2.767, 17.278], [4.53, 4.784, 17.251], [-1.517, 6.793, 17.264], [-2.514, 3.774, 17.261], [-3.51, 5.81, 17.321], [0.492, 7.798, 17.333], [-0.502, 4.77, 17.277], [-1.513, 1.751, 17.328], [2.515, 3.773, 17.25]]}}], "run_times": ["structure search with the learned potential PET-MAD (212 atoms): 2,161 s on 16 vCPUs (AMD EPYC).", "r²SCAN relaxation in our DFT code (212 atoms): 529 s on 16 vCPUs (Intel Xeon).", "r²SCAN single point in our DFT code (212 atoms): 475 s on 16 vCPUs (AMD EPYC)."]}